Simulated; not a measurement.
{"formula": "FeSb2F8", "space_group": "P-1", "property": "effective masses", "method": {"name": "r²SCAN+U+rVV10 without spin–orbit coupling or phonons, as the bare bands' conductivity masses, averaged over each edge's carriers at 300 K", "program": "The DFT code and BoltzTraP2 26.3.1"}, "notes": ["A carrier's mass is the harmonic mean over directions.", "The distance to the next band is the least at one k-point, among the states within 0.1 eV of the edge.", "Spin–orbit coupling on its heavy atoms can change the masses markedly.", "The moments are held in their order, which a real crystal may have lost at 300 K. Another order, even of nearly the same energy, can halve or double a heavy mass.", "Values are capped at 50 mₑ. A heavier mass is only rough, and the interpolation's noise can make it far too light.", "These masses can depend strongly on the U, and with the same U two codes differed by a quarter in one of our tests. Real carriers in such a crystal may hop as small polarons, which are left out.", "The remaining notes are on the crystal's structure and ground state.", "In our tests on five chlorides and bromides, the gap in r²SCAN with a U was up to 1.5 eV too narrow. We have tested no fluoride, whose gap may be several eV too narrow.", "r²SCAN+U+rVV10 can choose the wrong magnetic order, or give one to a crystal that really has none.", "With a U, an order of the d orbitals can distort a crystal far more than it really does."], "caution": "Some of these results are doubtful; see the notes after them.", "structure": {"cell": {"a": 5.102, "b": 5.735, "c": 5.905, "alpha": 73.57, "beta": 74.88, "gamma": 77.75}, "sites": [["Fe", "1a", 0, 0, 0], ["Sb", "2i", 0.314, 0.34, 0.3344], ["F", "2i", 0.0926, 0.6309, 0.5861], ["F", "2i", 0.2233, 0.6396, 0.0537], ["F", "2i", 0.2405, 0.0575, 0.6688], ["F", "2i", 0.2762, 0.1209, 0.1432]], "relaxed_in": "r²SCAN+U+rVV10 (U = 2.5 eV on Fe)", "starting_structure": "a calculated one from the Alexandria database"}, "values": {"electron_mass_mₑ": 2.5, "electron_masses_by_direction_mₑ": {"at 8° from [111]": 1.4, "at 26° from [1−1−1]": 3.0, "at 3° from [01−1]": 5.1}, "electron_mass_within_layers_mₑ": 2.5, "electron_density_of_states_mass_mₑ": 4.6, "effective_density_of_conduction_states_at_300_K_per_cm3": 2.5e+20, "distance_to_the_next_conduction_band_of_its_spin_eV": 0.0, "hole_mass_mₑ": "over 50", "hole_masses_by_direction_mₑ": {"at 13° from b": "over 50", "at 18° from the normal to the bc plane": "over 50", "normal to the ab plane": "over 50"}, "hole_mass_within_layers_mₑ": "over 50", "hole_density_of_states_mass_mₑ": 22, "effective_density_of_valence_states_at_300_K_per_cm3": 2.6e+21, "distance_to_the_next_valence_band_of_its_spin_eV": 1.47}, "ground_state": {"method": "r²SCAN+U+rVV10", "program": "dft", "energy_above_hull_meV_per_atom": 24, "magnetic_order": "antiferromagnetic"}, "notes_on_the_results": {"notes": ["Holes: 52 mₑ at 13° from b, 110 at 18° from the normal to the bc plane and 19000 normal to the ab plane, with a harmonic mean of 110. Within the layers the mass runs from 53 mₑ along b to 2000 at 12° from the normal to the ab plane, with a harmonic mean of 100. Their density-of-states mass, with all bands and valleys, is 22.0 mₑ. At the edge's own wavevector, the next band of its spin lies 1.59 eV lower. Among the states within 0.1 eV of the edge, that vertical distance falls to about 1.47 eV.", "The magnetic cell is twice as large as the crystal's primitive cell. That folds the bands, so the next band can be the same one, brought from another wavevector.", "The remaining notes are on the crystal's structure and ground state.", "The crystal's relaxation began in space group C2/m with 11 atoms in the primitive cell, and didn't keep that symmetry."], "on_the_method": {"known_error": "We have no test on magnets or on bands as narrow as its holes', whose masses depend strongly on the functional and the U, and whose real carriers often hop as small polarons."}}, "run_times": {"this_property": ["r²SCAN+U+rVV10 single point with band energies, 6 runs (22 atoms, 144 k-points, spin-polarised): from 25 s (bands at 1 k-point) to 74 s (bands at 320 k-points) on 16 vCPUs (AMD EPYC), summing to 5.6 min.", "BoltzTraP2, band interpolation and Boltzmann transport (22 atoms, 14 bands, 621 irreducible k-points): 15 s on 4 vCPUs (AMD EPYC).", "Together these used 91 vCPU-minutes."]}}